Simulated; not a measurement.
{"subject": "Segregation of Cu in place of Ti to the Σ13 (510)[001] symmetric tilt boundary of TiN (rock salt)", "series": ["Guests in place of Ti at the Σ13 (510)[001] symmetric tilt boundary of TiN (rock salt), in which the guest changes", "Cu in place of Ti at the grain boundaries of TiN (rock salt), in which the boundary changes"], "method": "Plane-wave PAW r²SCAN, at a cutoff of 510 eV, with no spin–orbit coupling, zero-point energy or entropy. The periodic cell has 232 sites and one guest for every 0.91 nm² of the boundary, 8.5 Å from its images. Its size is fixed, and its second boundary, whose atoms are held, is 13.3 Å away. The learned potential PET-MAD proposed forms at the boundary from 50 starts. r²SCAN relaxed 6 of those forms, mostly the likeliest to be lowest. The perfect crystal, in a cell of 128 sites, was searched likewise. Throughout, the perfect crystal included, the guest replaces one Ti atom. It may prefer another sort of site, which isn't compared here. A guest beside a vacancy wasn't tried, and a large one may lie lower there. Relaxations ran to 0.015 eV/Å, looser than the program's default, on 4 k-points with a Gaussian smearing of 0.25 eV. Each energy is a single point on 24 k-points, at a smearing of 0.15 eV, with a search for lower electronic states, extrapolated to no smearing. In those the program solves a few k-points and interpolates to the rest, which isn't its default, and the search's trials take a coarser mesh. The other cells' meshes are about as dense. The other methods are such single points on r²SCAN's lowest structures, scaled to their own volume of TiN: PBEsol (480 eV, lengths × 0.9931) and RPBE (480 eV, lengths × 1.01). Neighbours are an element's atoms up to 1.25 times as far as its nearest. A segregation energy is a form's energy less that of the guest's lowest form in the perfect crystal, so a negative one means that the boundary binds it. Whether the guest would dissolve or precipitate isn't tested.", "known_errors": "In our tests on 6 cases in conducting compounds, twice the area moved the lowest segregation energy by 0.03 eV on average (3% of the mean size, and at most 0.05 eV), and the change in the work of separation by 0.02 eV on average (2% of the mean size, and at most 0.03 eV). Harder searches on other potentials found a form over 0.05 eV lower, in the bulk or at the boundary, in 1 of 20 random cases, and on the faces in 1 of 20. The wider cells were of NiAl, RuAl and TiN, the searches were in those, ZrN and TaN, and neither had a silicide or an antisite.", "lab_check": "Too few measurements could be compared to pass or fail our segregation energies in conducting compounds. Against the only one, a loosely measured free energy in NiAl, r²SCAN bound the guest too strongly, by 438% of the measured size.", "clean_boundary": {"method": "r²SCAN", "crystal": "rock salt", "sigma": 13, "disorientation_deg": 22.62, "energy_J_m2": 2.165, "excess_volume_A": 1.24, "work_of_separation_J_m2": 1.45, "roomiest_hole_radius_A": 2.83, "roomiest_hole_radius_in_the_bulk_A": 1.83, "repeat_in_coincidence_cells": 1, "found_by": "A search of 475 trials on interatomic potentials, ranked by the learned PET-MAD, varied the grains' slide, the boundary's number of atoms and its repeat, at the crystal's composition. r²SCAN relaxed the lowest candidates, and this is the lowest of those that ended soundly, or the simplest that ties with it."}, "in_the_perfect_crystal": [{"form": "in place of Ti", "r²SCAN": {"site_without_the_guest": {"neighbours": "6 N at a mean 2.12 Å", "Voronoi_volume_A3": 9.5}, "guest_to_neighbours_A": {"N": [2.17, 2.18, 2.18, 2.18, 2.19, 2.19], "Ti": [2.95, 2.95, 2.96, 2.96, 2.96, 2.96, 2.97, 2.97, 2.97, 2.97, 2.97, 2.97]}, "guest_Voronoi_volume_A3": 10.3, "largest_move_of_the_host_A": 0.07, "guest_Bader_charge_e": 0.77}}], "at_the_boundary": [{"form": "off its site, 0.5 Å from the plane, with one Ti site left empty 1.6 Å away", "such_places_per_nm2": 4.38, "r²SCAN": {"site_without_the_guest": {"neighbours": "5 N at a mean 2.09 Å", "Voronoi_volume_A3": 11.4}, "guest_off_that_site_A": 1.55, "guest_to_neighbours_A": {"N": [1.95, 2.0]}, "guest_Voronoi_volume_A3": 16.0, "largest_move_of_the_host_A": 0.19, "guest_Bader_charge_e": 0.55, "segregation_energy_eV": -0.78}}, {"form": "off its site, 0.8 Å from the plane, with one Ti site (the tightest) left empty 2.5 Å away", "such_places_per_nm2": 4.38, "r²SCAN": {"site_without_the_guest": {"neighbours": "6 N at a mean 2.11 Å", "Voronoi_volume_A3": 9.4}, "guest_off_that_site_A": 2.54, "guest_to_neighbours_A": {"N": [1.91, 2.01], "Ti": [2.63, 2.84, 2.85, 2.87, 2.87, 3.06, 3.28]}, "guest_Voronoi_volume_A3": 19.6, "largest_move_of_the_host_A": 0.15, "guest_Bader_charge_e": -0.2, "segregation_energy_eV": -0.77}}, {"form": "in place of Ti, 1.0 Å from the plane", "such_places_per_nm2": 4.38, "r²SCAN": {"site_without_the_guest": {"neighbours": "5 N at a mean 2.04 Å", "Voronoi_volume_A3": 11.3}, "guest_off_that_site_A": 0.55, "guest_to_neighbours_A": {"N": [1.92, 1.98, 2.25, 2.27]}, "guest_Voronoi_volume_A3": 14.7, "largest_move_of_the_host_A": 0.22, "guest_Bader_charge_e": 0.65, "segregation_energy_eV": -0.73}}, {"form": "in place of Ti, 2.6 Å from the plane (the roomiest site)", "such_places_per_nm2": 4.38, "r²SCAN": {"site_without_the_guest": {"neighbours": "5 N at a mean 2.09 Å", "Voronoi_volume_A3": 13.0}, "guest_off_that_site_A": 0.36, "guest_to_neighbours_A": {"N": [1.99, 2.19, 2.2, 2.34, 2.41]}, "guest_Voronoi_volume_A3": 16.3, "largest_move_of_the_host_A": 0.07, "guest_Bader_charge_e": 0.69, "segregation_energy_eV": -0.7}}, {"form": "in place of Ti, 0.5 Å from the plane", "such_places_per_nm2": 4.38, "r²SCAN": {"site_without_the_guest": {"neighbours": "6 N at a mean 2.15 Å", "Voronoi_volume_A3": 10.0}, "guest_off_that_site_A": 0.97, "guest_to_neighbours_A": {"N": [1.88, 1.93, 2.35]}, "guest_Voronoi_volume_A3": 12.1, "largest_move_of_the_host_A": 0.16, "guest_Bader_charge_e": 0.6, "segregation_energy_eV": -0.68}}, {"form": "in place of Ti, 3.3 Å from the plane", "such_places_per_nm2": 4.38, "r²SCAN": {"site_without_the_guest": {"neighbours": "6 N at a mean 2.15 Å and 12 Ti at a mean 2.98 Å", "Voronoi_volume_A3": 9.8}, "guest_to_neighbours_A": {"N": [2.02, 2.13, 2.15, 2.16, 2.29], "Ti": [2.77, 2.79, 2.81, 2.82, 2.91, 2.96, 2.97, 3.05, 3.05, 3.15, 3.16, 3.2]}, "guest_Voronoi_volume_A3": 10.5, "largest_move_of_the_host_A": 0.18, "guest_Bader_charge_e": 0.72, "segregation_energy_eV": -0.42}}], "lowest_form": {"segregation_energy_eV": {"r²SCAN": -0.78, "PBEsol": -0.73, "RPBE": -0.75}, "agreement": "The methods agree on the sign. In r²SCAN, PBEsol and RPBE the boundary binds the guest. They span 0.05 eV, or 6% of the largest."}, "cohesion": {"method": "The cell is parted at the weakest cut that was found for the clean boundary (others may be as weak) by 13 Å of vacuum, with a dipole correction, and relaxed. The change in the work of separation is the guest's energy on the faces less that in its lowest form at the boundary (Rice and Wang's measure), so a positive one strengthens it and a negative one embrittles it. This is ideal brittle parting, with no plasticity, and it matters only as far as the guest gathers there. r²SCAN relaxed 4 of the potential's forms on the faces.", "lab_check": "Too few measurements could be compared to pass or fail our changes to cohesion in conducting compounds. r²SCAN had the right sign for 0 of 2 guests that mechanical tests find to strengthen NiAl's boundaries, or for 2 of 2 with the guest left where the cut finds it. No other compound was checked.", "with_the_guest_in_its_lowest_form_on_or_just_under_either_face": {"form": "in place of Ti, in the outermost plane of a face that ends in N and Ti", "r²SCAN": {"site_without_the_guest": {"neighbours": "4 N at a mean 2.04 Å"}, "guest_to_neighbours_A": {"N": [2.01, 2.08, 2.12, 2.43], "Ti": [2.69, 2.74, 2.79, 2.9, 2.95, 3.33]}, "largest_move_of_the_host_A": 0.16, "guest_Bader_charge_e": 0.65, "change_in_work_function_eV": 0.3, "segregation_energy_eV": -1.36}, "change_in_work_of_separation_eV_per_guest": {"r²SCAN": -0.58, "PBEsol": -0.68, "RPBE": -0.62}, "at_this_coverage": {"r²SCAN": {"J_m2": -0.1, "percent_of_the_clean_work": -7.0}}, "agreement": "The methods agree on the sign. In r²SCAN, PBEsol and RPBE it lowers the work of separation of the boundary. They span 0.10 eV, or 15% of the largest."}, "with_the_guest_left_where_that_cut_finds_it": {"form": "in place of Ti, 0.7 Å beneath the outermost plane of a face that ends in N and Ti, though open to the vacuum", "r²SCAN": {"site_without_the_guest": {"neighbours": "5 N at a mean 2.07 Å"}, "guest_off_that_site_A": 0.38, "guest_to_neighbours_A": {"N": [2.07, 2.17, 2.18, 2.2, 2.45]}, "largest_move_of_the_host_A": 0.09, "guest_Bader_charge_e": 0.76, "change_in_work_function_eV": 0.1, "segregation_energy_eV": -0.45}, "change_in_work_of_separation_eV_per_guest": {"r²SCAN": 0.33, "PBEsol": 0.29, "RPBE": 0.27}, "at_this_coverage": {"r²SCAN": {"J_m2": 0.06, "percent_of_the_clean_work": 4.0}}, "agreement": "The methods agree on the sign. In r²SCAN, PBEsol and RPBE it raises the work of this parting, which isn't the easiest. They span 0.06 eV, or 18% of the largest."}}, "structure": {"about": "The lowest form at the boundary, relaxed in r²SCAN, in Å, from the guest outwards. The boundary is normal to z.", "cell": [[8.464, 0.0, 0.0], [4.232, 10.79, 0.0], [0.0, 0.0, 26.55]], "atoms": "Cu 0.00 0.00 0.00; N -0.01 1.21 -1.53; N -0.01 -0.77 1.85; N 2.17 -0.88 -1.12; N -2.19 -0.88 -1.12; Ti -0.01 1.22 2.60; Ti 2.11 1.11 -1.69; Ti -2.12 1.11 -1.69; N -0.01 -3.04 -0.66; Ti 2.13 -0.84 2.14; Ti -2.15 -0.84 2.15; Ti -0.01 -2.86 1.61; N 2.12 1.21 2.48; N -2.14 1.21 2.48; N -0.01 -1.36 -3.31; Ti 2.07 -2.83 -0.79; Ti -2.09 -2.83 -0.79; Ti -0.01 0.63 -3.64; Ti -0.01 3.14 -2.12; N 2.11 -2.89 1.56; N -2.13 -2.89 1.56; Ti 2.01 -1.34 -3.23; Ti -2.03 -1.34 -3.23; N 2.10 0.73 -3.64; N -2.12 0.73 -3.64; N 2.10 3.18 -2.02; N -2.12 3.18 -2.02; Ti -0.01 -1.31 4.16; N -0.01 3.23 2.93; Ti -0.01 -3.35 -2.85; Ti -4.24 -0.86 -1.27; N -0.01 0.77 4.56; N 4.22 1.16 -1.53; N -4.24 -0.80 1.99; N 2.11 -1.29 4.12; N -2.12 -1.29 4.12; N 2.10 -3.40 -2.81; Ti 2.11 3.16 3.06; N -2.12 -3.40 -2.81; Ti -2.13 3.16 3.06; N -0.01 2.79 -4.08; Ti -0.01 -4.98 -0.49; N -0.01 -3.36 3.71; Ti 2.10 0.75 4.60; Ti 4.22 1.19 2.64; Ti -2.12 0.75 4.60; N -4.24 -2.92 -0.66; N -0.01 -5.01 1.43; Ti -4.24 -2.86 1.68; Ti 2.10 2.82 -4.12; Ti -2.12 2.82 -4.12; N 2.11 -5.02 -0.50; Ti 2.10 -3.36 3.78; N -2.13 -5.02 -0.50; Ti -2.11 -3.36 3.78; N -4.24 -1.33 -3.22; Ti 2.11 -4.87 1.42; Ti -2.13 -4.87 1.42; Ti 4.22 0.70 -3.68; Ti 4.22 3.11 -2.13; Ti -0.01 -1.77 -5.39; N -0.01 0.31 -5.74; Ti -0.01 2.84 5.05; N -0.01 5.28 -2.46; N 2.10 -1.76 -5.34; N -2.12 -1.76 -5.34; N 4.22 3.22 2.95; Ti 2.10 0.31 -5.70; Ti -4.24 -1.31 4.16; Ti -2.12 0.31 -5.70; Ti 2.12 5.21 -2.40; Ti -2.14 5.21 -2.40; Ti -4.24 -3.39 -2.86; N 2.11 2.83 5.02; N -2.13 2.83 5.02; Ti -0.01 5.24 3.33; N -0.01 -3.83 -4.94; N 4.22 0.77 4.58; N -0.01 -1.73 6.24; Ti -4.24 -4.89 -0.51; N 4.22 2.79 -4.09; Ti 2.11 -3.82 -4.88; Ti -2.13 -3.82 -4.88; N -4.24 -3.37 3.73; Ti -0.01 2.40 -6.16; N 2.11 5.30 3.38; Ti -0.01 0.34 6.63; N -2.13 5.30 3.38; Ti -0.01 4.91 -4.48; N -4.24 -5.00 1.42; Ti 2.11 -1.72 6.21; Ti -2.13 -1.72 6.20; N 2.10 2.39 -6.16; Ti -0.01 -3.80 5.81; N -2.13 2.39 -6.16; N 2.11 4.88 -4.52; N -2.13 4.88 -4.52; N 2.11 0.34 6.67; N -2.13 0.34 6.67; Ti -4.24 -1.75 -5.31; N 4.22 0.31 -5.75; Ti 4.22 2.85 5.06; N 4.22 5.27 -2.46; N 2.11 -3.80 5.85; N -2.13 -3.80 5.85; N -0.01 4.91 5.45; N -0.01 2.42 7.08; Ti 4.22 5.26 3.34; N -4.24 -3.82 -4.94; Ti 2.10 4.93 5.41; Ti -2.12 4.93 5.41; N -0.01 -2.17 -7.43; N -4.24 -1.73 6.26; Ti 2.11 2.42 7.09; Ti -2.13 2.42 7.09; Ti 4.22 2.39 -6.15; Ti -0.01 -0.09 -7.85; Ti 4.22 4.89 -4.49; Ti 4.22 0.34 6.63; N -0.01 4.48 -6.57; Ti 2.11 -2.17 -7.45; Ti -2.13 -2.17 -7.45; N 2.11 -0.09 -7.81; N -2.13 -0.09 -7.81; Ti -4.24 -3.79 5.80; Ti -0.01 -4.26 -7.04; Ti 2.10 4.48 -6.61; Ti -2.12 4.48 -6.61; N 2.11 -4.24 -6.99; N -2.13 -4.24 -6.99; N -0.01 1.99 -8.22; N 4.22 4.91 5.45; N 4.22 2.42 7.09; Ti -0.01 -2.15 8.36; Ti 2.11 1.98 -8.19; Ti -2.13 1.98 -8.19; N -0.01 -0.07 8.72; Ti -0.01 4.50 7.53; N -4.24 -2.17 -7.40; N 2.11 -2.14 8.31; N -2.13 -2.14 8.31; Ti -4.24 -0.10 -7.85; N -0.01 -4.21 7.91; N 2.11 4.50 7.50; N -2.13 4.50 7.50; N 4.22 4.48 -6.57; Ti 2.11 -0.08 8.76; Ti -2.12 -0.08 8.76; Ti 2.11 -4.22 7.95; Ti -2.13 -4.22 7.95; Ti -4.24 -4.25 -7.04; Ti -0.01 1.99 9.12; N 4.22 1.99 -8.22; Ti -0.01 4.07 -8.64; N 2.11 2.01 9.15; N -2.13 2.01 9.15; Ti -4.24 -2.15 8.37; N -4.24 -0.07 8.73; Ti 4.22 4.50 7.53; N 2.11 4.06 -8.67; N -2.13 4.06 -8.67; Ti -0.01 -2.58 -9.46; N -0.01 -0.47 -9.89; N -4.24 -4.21 7.91; N 2.11 -2.59 -9.53; N -2.13 -2.59 -9.53; Ti 2.11 -0.42 -9.95; Ti -2.13 -0.42 -9.95; N -0.01 -4.67 -9.12; Ti 4.22 1.99 9.12; Ti -0.01 1.67 -10.19; N -0.01 4.07 9.59; Ti 2.11 -4.65 -9.09; Ti -2.13 -4.65 -9.09; Ti 4.22 4.08 -8.64; Ti 2.11 4.09 9.56; Ti -2.13 4.09 9.56; N 2.11 1.61 -10.31; N -2.13 1.61 -10.30; Ti -4.24 -2.58 -9.47; N -0.01 -2.58 10.44; N -4.24 -0.47 -9.89; Ti -0.01 -0.41 10.86; Ti 2.11 -2.58 10.39; Ti -2.13 -2.58 10.39; Ti -0.01 -4.63 9.99; N 2.11 -0.46 10.80; N -2.13 -0.46 10.80; N -4.24 -4.66 -9.12; Ti 4.22 1.67 -10.19; N 4.22 4.07 9.59; N 2.11 -4.65 10.03; N -2.13 -4.65 10.03; N -0.01 1.62 11.23; N -0.01 3.63 -10.79; Ti 2.11 3.66 -10.62; Ti -2.13 3.66 -10.62; Ti 2.11 1.68 11.11; Ti -2.13 1.68 11.11; N -4.24 -2.58 10.44; Ti -4.24 -0.41 10.86; Ti -4.24 -4.63 9.99; Ti -0.01 -1.09 -11.85; N 2.11 -0.97 -11.86; N -2.13 -0.97 -11.86; N -0.01 -3.07 -11.70; Ti -0.01 3.67 11.54; N 4.22 1.62 11.23; N 4.22 3.62 -10.79; Ti 2.11 -3.11 -11.57; Ti -2.13 -3.11 -11.57; Ti -0.01 -5.11 -11.08; N 2.11 3.63 11.71; N -2.13 3.63 11.71; N 2.11 -5.14 -11.25; N -2.13 -5.14 -11.25; Ti -4.24 -1.09 -11.85; N -0.01 -0.97 12.77; N -4.24 -3.07 -11.70; Ti 4.22 3.67 11.54; Ti -0.01 -3.11 12.48; Ti -4.24 -5.11 -11.08; Ti 2.11 -1.09 12.76; Ti -2.13 -1.09 12.76; N 2.11 -3.07 12.61; N -2.13 -3.07 12.61; Ti 2.11 -5.11 11.99; N -0.01 -5.14 12.16; Ti -2.13 -5.11 11.99; N -4.24 -0.97 12.77; Ti -4.24 -3.11 12.48; N -4.24 -5.14 12.16"}, "run_times": ["relaxations with the learned potential PET-MAD, which propose the guest's sites, 3 runs (128 to 232 atoms): 106 to 285 s each on 16 vCPUs (AMD EPYC).", "r²SCAN relaxation, 2 runs (128 atoms): 115 to 509 s each on 8 vCPUs (AMD EPYC, Intel Xeon).", "r²SCAN single point, with a search for lower electronic states, in the DFT code (128 atoms): 31 s on one H200.", "r²SCAN single point, with a search for lower electronic states, in the DFT code (128 atoms): 282 s on 16 vCPUs (AMD EPYC).", "PBEsol stresses of the perfect crystal, for its lattice, in the DFT code (2 atoms): 5 s on 16 vCPUs (AMD EPYC).", "PBEsol single point, with a search for lower electronic states, in the DFT code (128 atoms): 329 s on 16 vCPUs (Intel Xeon).", "PBEsol single point, with a search for lower electronic states, in the DFT code (128 atoms): 26 s on one H200.", "RPBE stresses of the perfect crystal, for its lattice, in the DFT code (2 atoms): 5 s on 16 vCPUs (AMD EPYC).", "RPBE single point, with a search for lower electronic states, in the DFT code, 2 runs (128 to 232 atoms): 450 to 904 s each on 16 vCPUs (Intel Xeon).", "RPBE single point, with a search for lower electronic states, in the DFT code (128 atoms): 25 s on one H200.", "r²SCAN relaxation, 13 runs (232 atoms): 316 to 1,268 s each on 16 vCPUs (AMD EPYC, AMD EPYC 9755, Intel Xeon).", "r²SCAN single point, with a search for lower electronic states, in the DFT code, in which at least one calculation stopped for want of memory, 7 runs: 200 to 644 s each on 16 vCPUs (AMD EPYC, Intel Xeon, Intel Xeon 6975P-C).", "r²SCAN single point, with a search for lower electronic states, in the DFT code, 7 runs (232 atoms): 744 to 1,705 s each on 32 vCPUs (AMD EPYC, Intel Xeon).", "PBEsol single point, with a search for lower electronic states, in the DFT code, 5 runs (232 atoms): 43 to 61 s each on one H100.", "PBEsol single point, with a search for lower electronic states, in the DFT code, in which at least one calculation stopped for want of memory: 155 s on 16 vCPUs (Intel Xeon).", "RPBE single point, with a search for lower electronic states, in the DFT code, 4 runs (232 atoms): 42 to 73 s each on one H100.", "r²SCAN relaxation (232 atoms): 21 s on one H100.", "r²SCAN single point, with a search for lower electronic states, in the DFT code, 4 runs (232 atoms): 117 to 128 s each on one H100."]}